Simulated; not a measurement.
{"formula": "Fe3C", "space_group": "Pnma", "property": "the formation energy and the cohesive energy", "method": {"name": "the RPA on formation and cohesion, starting from the crystal as relaxed in r²SCAN", "program": "VASP 6.6.1", "as_run": ["VASP calculated the energy by the RPA, with exact exchange, on r²SCAN's orbitals, for the structure that r²SCAN relaxed, and moved no atom."], "by_quantity": ["formation energy, cohesive energy: RPA"], "in_general": "Exact exchange plus correlation in the random-phase approximation (RPA), on r²SCAN's orbitals, for the relaxed crystal, its elements and most free atoms, without vibrations. It takes metals and magnets. In our tests it missed 41 measured formation enthalpies by 0.05 eV per atom on average, and r²SCAN by 0.07. Twelve light insulators' cohesive energies were 0.1 to 0.4 eV per atom below the measurements in Goldzak et al. (2022). VASP gives the exchange and correlation energies. In a second check, our DFT code repeats them for the crystal and most elements, but no free atom. Our own scripts combine and extrapolate runs with several cutoffs, k-meshes, boxes and frozen cores.", "caveats": ["In our two tests on magnetic alloys the RPA was no surer than r²SCAN: both came within 0.02 eV per atom of CoPt's measured formation enthalpy, and bound FePt about 0.1 too strongly.", "The error is judged from the changes with the k-mesh and from tests against a second program. The cohesive energy's error also has an allowance for the free atoms, which is largest, and partly a guess, for an open d shell. Both errors leave out the RPA's own error.", "The RPA's orbitals, r²SCAN's and not PBEsol's, were chosen here partly because they matched measured energies and volumes slightly better, in tests that may have included this crystal."]}, "notes": ["VASP calculated the energy by the RPA, with exact exchange, on r²SCAN's orbitals, for the structure that r²SCAN relaxed, and moved no atom.", "In our two tests on magnetic alloys the RPA was no surer than r²SCAN: both came within 0.02 eV per atom of CoPt's measured formation enthalpy, and bound FePt about 0.1 too strongly.", "The energy of Fe₃C is raised by an estimated 0.02 eV per atom, in step with its pure elements' when their magnetism is taken from PBEsol's orbitals, which give truer moments.", "Each code has its own such shift, which cancels in a formation energy as far as the atoms keep their elements' moments.", "The error is judged from the changes with the k-mesh and from tests against a second program. The cohesive energy's error also has an allowance for the free atoms, which is largest, and partly a guess, for an open d shell. Both errors leave out the RPA's own error. The calculations went as far as 36 k-points for Fe₃C."], "values": {"formation_energy_by_the_RPA_in_eV_per_atom": 0.05, "cohesive_energy_by_the_RPA_in_eV_per_atom": 4.89}, "structure": {"cell": {"a": 5.172, "b": 6.531, "c": 4.558}, "sites": [["Fe", "4c", 0.0393, 0.25, 0.1654], ["Fe", "8d", 0.1749, 0.0618, 0.663], ["C", "4c", 0.3738, 0.25, 0.9385]], "relaxed_in": "r²SCAN", "starting_structure": "a measured one from the Crystallography Open Database"}, "notes_on_the_results": {"notes": ["Formation energy by the RPA: 0.05 ± 0.06 eV per atom, from ferromagnetic bcc Fe (space group Im-3m) and graphite (space group P6_3/mmc), whose energies were found beforehand. r²SCAN makes the moments of metallic Fe too large, so the magnetic part of its energy is the RPA's on PBEsol's orbitals, which in VASP raises the metal's energy by 0.03 eV for each Fe atom. Solid Fe and C are as r²SCAN+rVV10 relaxed them.", "r²SCAN itself gives a formation energy of 0.157 eV per atom.", "Cohesive energy by the RPA: 4.89 ± 0.46 eV per atom, from free atoms, without zero-point motion. For comparison, it gives 4.2 ± 0.6 for ferromagnetic bcc Fe and 7.10 for graphite, in eV per atom.", "r²SCAN itself gives a cohesive energy of 5.25 eV per atom. On the same structure as the RPA, exact exchange alone gives −2.5 eV per atom, so that without correlation the crystal wouldn't be bound.", "Fe₃C was run with spin, in the magnetic order that it was relaxed in, and r²SCAN's orbitals give it up to 2.6 μB on an atom."], "on_the_method": {"uncertainty_of_the_calculation": {"formation energy": "0.06 eV per atom", "cohesive energy": "0.46 eV per atom"}}}, "run_times": {"this_calculation": ["Choice of k-meshes: 1 s on 4 vCPUs (AMD EPYC).", "VASP, r²SCAN ground state, 2 runs (16 atoms, spin-polarised): 52 s (4 k-points) and 4.2 h (2,592 k-points) on 16 vCPUs (AMD EPYC).", "VASP, RPA@r²SCAN total energy with its ground state (16 atoms, 4 k-points, 540 eV cutoff, all bands, 360 eV response cutoff, spin-polarised): 4.5 h on 32 vCPUs (Intel Xeon).", "VASP, RPA@r²SCAN total energy at reduced cutoffs with its ground state (16 atoms, 4 k-points, 400 eV cutoff, bands to 220 eV, 150 eV response cutoff, spin-polarised): 14 min on 16 vCPUs (AMD EPYC).", "VASP, RPA@r²SCAN total energy at reduced cutoffs with its ground state, 2 runs (16 atoms, 400 eV cutoff, bands to 220 eV, 150 eV response cutoff, spin-polarised): 75 min (18 k-points) and 2.1 h (36 k-points) on 32 vCPUs.", "Together these used 323 vCPU-hours."]}}